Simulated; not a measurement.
{"formula": "Cs3PbCo2F9", "space_group": "P-3m1", "property": "electric field gradients and quadrupole couplings", "method": {"name": "r²SCAN+U (U = 2.3 eV on Co)", "program": "dft", "known_error": "In our tests on 74 crystals, none a known magnet or with a U, 83 quadrupole couplings lay typically 10% from the measured ones, but small ones can be far off, and in four salts with nearly degenerate d orbitals Fe's Mössbauer splittings were mostly 1.6 to 3 times too large."}, "notes": ["The gradients are for atoms at rest. Vzz is the tensor's principal value of largest size. A coupling is the size of eQVzz/h, for the isotope's tabulated quadrupole moment Q (Stone, IAEA, INDC(NDS)-0833, 2021). A site's number counts its element's sites in the structure's order.", "Spin–orbit coupling is left out, which can move the gradients at and beside Pb. In our tests it moved some heavy elements' by next to nothing, and Bi's in Bi₂Se₃ by over half.", "We haven't compared a gradient at Pb with measurement, so the known error doesn't cover it.", "The gradients are those of the magnetic state, whose order, uneven filling of the orbitals or slight distortion can give a site a gradient or an asymmetry that the structure's symmetry forbids. Where it makes a site's atoms differ, the largest is given. An NQR line leaves out the hyperfine field of that order, which would split it.", "The remaining notes are on the crystal's structure and ground state.", "In our tests on five chlorides and bromides, the gap in r²SCAN with a U was up to 1.5 eV too narrow. We have tested no fluoride, whose gap may be several eV too narrow.", "r²SCAN+U can choose the wrong magnetic order, or give one to a crystal that really has none."], "caution": "The crystal's structure or ground state is in some doubt; see the notes after the results.", "values": {"sites": {"Cs1": {"Vzz_1e21_V_per_m2": 3.57, "asymmetry": 0.0, "isotope": "133Cs", "quadrupole_coupling_size_MHz": 0.296, "highest_NQR_line_MHz": 0.063}, "Cs2": {"Vzz_1e21_V_per_m2": -0.34, "asymmetry": 0.0, "isotope": "133Cs", "quadrupole_coupling_size_MHz": 0.028, "highest_NQR_line_MHz": 0.006}, "Pb": {"Vzz_1e21_V_per_m2": -3.74, "asymmetry": 0.0}, "Co": {"Vzz_1e21_V_per_m2": 8.73, "asymmetry": 0.0, "Vzz_axis": "along c", "isotope": "59Co", "quadrupole_coupling_size_MHz": 88.7, "highest_NQR_line_MHz": 19.0}, "F1": {"Vzz_1e21_V_per_m2": 9.69, "asymmetry": 0.15}, "F2": {"Vzz_1e21_V_per_m2": 7.43, "asymmetry": 0.06}}}, "structure": {"cell": {"a": 6.223, "c": 7.673}, "sites": [["Cs", "1a", 0, 0, 0], ["Cs", "2d", "1/3", "2/3", 0.3269], ["Pb", "1b", 0, 0, 0.5], ["Co", "2d", "1/3", "2/3", 0.851], ["F", "3e", 0.5, 0, 0], ["F", "6i", 0.1808, 0.8192, 0.691]], "relaxed_in": "r²SCAN+U (U = 2.3 eV on Co)", "starting_structure": "a calculated one from the Alexandria database"}, "ground_state": {"method": "r²SCAN+U", "program": "dft", "energy_above_hull_meV_per_atom": 10, "magnetic_order": "antiferromagnetic"}, "notes_on_the_results": {"notes": ["By Löwdin's projections, Co's d orbitals hold 7.17 electrons, and dxy + dx²−y² − (dxz + dyz)/2 − dz² is +0.32, with z along the axis of Vzz. These counts move charge from anions to cations, so they compare only between sites with like neighbours, and to about 0.03 electron. A positive imbalance makes Vzz more positive, but uneven p orbitals, which aren't counted, often outweigh it.", "The remaining notes are on the crystal's structure and ground state.", "The electrons with a U may settle in several states, and this is the lowest that a search found in this cell."]}, "run_times": {"this_property": ["r²SCAN+U single point with electric field gradients (15 atoms, 144 k-points, spin-polarised): 1.8 min on 4 vCPUs (Intel Xeon).", "r²SCAN+U single point (15 atoms, 144 k-points, spin-polarised): 2.3 min on 4 vCPUs (Intel Xeon).", "Together these used 17 vCPU-minutes."]}}